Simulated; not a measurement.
{"formula": "MoCrNi2", "space_group": "I4/mmm", "property": "magnetic ground state among collinear orders", "method": {"name": "r²SCAN", "program": "dft", "known_error": "On metals of V to Ni other than oxides and halides in our tests, it told rightly whether a magnet has a net moment or is an antiferromagnet in 82 of 96, made strong magnets' net moments 14% too large on average, and gave moments to 13 of 22 that have no magnetic order. Its competing phases and elements may have used any of our builds. Put on one zero, their energies agreed within 0.13 meV per atom in nine of ten, but about one magnetic run in fifty ended in another state."}, "notes": ["The moments are spins alone, and a site's is that within a sphere whose radius is about 0.4 of its atom's shortest bond.", "r²SCAN puts the magnetic metals Cr, Fe and Co too low in energy beside many of their compounds, so one that has been made can seem unstable, most of all where that element is among its competing phases.", "Plain r²SCAN's moments in the antiferromagnetic metals that we tested were about right where the measured ones are large, but 1 to 2 μB too high where those are about 2 μB or less. Plain r²SCAN also gives moments, small or large, to many metals that have no magnetic order."], "caution": "Some of these results are doubtful; see the notes after them.", "values": {"magnetic_order": "antiferromagnetic", "kind_of_order_is_decided_in_this_method": true, "net_moment_μB_per_formula_unit": 0.0, "site_moments_μB": {"Mo": [0.73, -0.73], "Cr": [2.28, -2.28]}, "list_of_orders": [{"order": "the ground state's order (spins opposed in none of the Cr–Cr pairs at 3.58 Å and all at 4.54 Å)", "energy_meV_per_magnetic_atom": -55}, {"order": "parallel spins (1.8 μB on Cr)", "energy_meV_per_magnetic_atom": 0}, {"order": "spins opposed in all of the Cr–Cr pairs at 3.58 Å and half at 4.54 Å (1.8 μB on Cr)", "energy_meV_per_magnetic_atom": 51}, {"order": "spins opposed in half of the Cr–Cr pairs at 3.58 Å and 3/4 at 4.54 Å", "energy_meV_per_magnetic_atom": 63}]}, "structure": {"cell": {"a": 3.612, "c": 7.484}, "sites": [["Mo", "2a", 0, 0, 0], ["Cr", "2b", 0, 0, 0.5], ["Ni", "4d", 0, 0.5, 0.25]], "relaxed_in": "r²SCAN", "starting_structure": "a calculated one from the Alexandria database"}, "ground_state": {"method": "r²SCAN", "program": "dft", "energy_above_hull_meV_per_atom": 114}, "notes_on_the_results": {"notes": ["By their coarse meshes of k-points, the list's energies can be several meV off.", "Spins are parallel out to 3.61 Å, and opposed in all of the Cr–Cr pairs at 4.53 Å and in none at 5.11 Å. The spins form alternating (001) layers, 3.7 Å apart.", "This is the lowest state found from 13 collinear starts. The list's distances and energies, per Cr, are from rougher runs with fewer k-points, on the structure relaxed from parallel spins. With the two compared states relaxed and with the full k-points, this state lies 62 meV per Cr below parallel spins. The list leaves out further states, from +85 up."]}}